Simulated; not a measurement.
{"formula": "HfZr", "space_group": "Pmma", "property": "orbital make-up of the electronic states", "method": {"name": "r²SCAN, with Löwdin's projections of the states", "program": "our DFT code", "known_error": "In our tests on 61 crystals, our DFT code and VASP agreed within 0.05 eV on a centre and 1 point on a share nine times in ten, but another choice of orbitals often changes a share by 10 to 60% of itself, and typically moves a centre by 0.1 eV, or by 0.3 for an early metal's d and 0.7 for a metal's p."}, "notes": ["Our DFT code projects the states on free atoms' orbitals, made orthogonal by Löwdin's method, and our own script averages over energy, so counts and shares are approximate.", "A shell's centre is the mean energy of the middle 80% of its filled states, over all its element's atoms, and its marks are the means around their 10% and 90% points. Its count includes its share of the bonds, so a formally empty shell has one too.", "Energies are from the Fermi level, and states are counted down to −17 eV. A shell may have gaps between its marks, so its centre is a mean and needn't be a level. Weight in a distant band can pull a mark far out, and the centre too.", "Densities of states are of both spins, and are converged to about 5%, except beside narrow peaks and in dips. Those at the Fermi level are averaged over about 0.1 eV, so beside a steep edge they take in its tail.", "The rest of the states lies in shells that aren't named, such as most elements' outer s, or in no orbital, as between the atoms. Most metals' empty p shells aren't projected on, so their neighbours' counts and shares take in part of that weight.", "These states are calculated without spin–orbit coupling, which would split Hf 5d."], "structure": {"cell": {"a": 5.095, "b": 3.224, "c": 5.58}, "sites": [["Hf", "2e", 0.25, 0, 0.1656], ["Zr", "2f", 0.25, 0.5, 0.6684]], "relaxed_in": "r²SCAN", "starting_structure": "a calculated one from the Alexandria database"}, "values": {"filled_shells": {"Hf 5d": {"electrons_per_atom": 3.0, "centre_eV": -1.67, "lower_mark_eV": -3.1, "upper_mark_eV": -0.5}, "Zr 4d": {"electrons_per_atom": 3.1, "centre_eV": -1.66, "lower_mark_eV": -3.2, "upper_mark_eV": -0.5}}, "states_at_the_fermi_level_per_eV_per_atom": 0.66, "mean_states_per_eV_per_atom_in_ranges_from_the_fermi_level": {"−1.5 to 0 eV": 1.08, "−0.3 to 0 eV": 0.62, "0 to 0.3 eV": 1.05, "0 to 1.5 eV": 1.5}, "shares_at_the_fermi_level_percent": {"Zr 4d": 45, "Hf 5d": 43, "the rest": 12}, "states_at_the_fermi_level_per_eV_per_atom_of_its_element": {"Hf 5d": 0.57, "Zr 4d": 0.6}}, "ground_state": {"method": "r²SCAN", "program": "our DFT code", "energy_above_hull_meV_per_atom": 32, "magnetic_order": "none"}, "notes_on_the_results": {"notes": ["Within 1.5 eV of the Fermi level the density of states, per eV and atom and averaged over about 0.1 eV, is highest (1.71) at +0.40 eV. Within 1.5 eV of the Fermi level it is lowest (0.53) at −0.40 eV."]}, "run_times": {"this_property": ["Our DFT code, r²SCAN single point with density of states (4 atoms, 539 k-points, 3,120-point k-mesh for the density of states): 41 s on 4 vCPUs (AMD EPYC)."]}}